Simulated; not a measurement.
{"formula": "La3V2N6", "space_group": "I4/mmm", "property": "relaxed structure and formation energy", "method": {"name": "r²SCAN", "program": "dft", "known_error": "On compounds other than oxides and halides in our tests, it missed measured formation enthalpies by 0.06 eV per atom and volumes by 1.6% on average. Its competing phases and elements may have used one too. Put on one zero, their energies agreed within 0.13 meV per atom in nine of ten, but about one magnetic run in fifty ended in another state."}, "notes": ["A learned potential took the relaxation's first steps, and DFT finished it. No distortion of lower symmetry was looked for, except any that an order of spins or orbitals brings, so the crystal may be unstable against one.", "The hull is built from a list of measured and predicted phases of these elements, in the same method. Most of those were relaxed by a learned potential and then loosely by DFT, which in a few left the potential's cell as it was.", "In our tests the cohesive energies of 22 transition metals missed by 0.4 eV per atom on average, and a compound carries its elements' errors in proportion.", "The states at the Fermi level are averaged over about 0.1 eV.", "A label such as La1 counts that element's sites, in the structure's order.", "The formation energy is relative to double hcp La, bcc V and N₂ molecules.", "Our list of phases has no other structure of this formula, so none was compared."], "structure": {"cell": {"a": 3.898, "c": 20.021}, "sites": [["La", "2a", 0, 0, 0], ["La", "4e", 0, 0, 0.1774], ["V", "4e", 0, 0, 0.3964], ["N", "4e", 0, 0, 0.3071], ["N", "8g", 0, 0.5, 0.0872]], "relaxed_in": "r²SCAN", "before_relaxation": {"source": "a measured one from the Crystallography Open Database", "space_group": "I4/mmm", "cell": {"a": 3.905, "c": 20.215}, "sites": [["La", "2a", 0, 0, 0], ["La", "4e", 0, 0, 0.1805], ["V", "4e", 0, 0, 0.3977], ["N", "4e", 0, 0, 0.3051], ["N", "8g", 0, 0.5, 0.0871]]}}, "values": {"formation_energy_eV_per_atom": -1.533, "energy_above_hull_meV_per_atom": 0, "cohesive_energy_eV_per_atom": 6.07, "band_gap_eV": 0.0, "states_at_fermi_level_per_eV_per_atom": 0.25, "unenhanced_sommerfeld_coefficient_mJ_per_K2_per_mol_of_atoms": 0.59, "density_g_per_cm3": 6.58, "volume_Å3_per_atom": 13.83, "magnetic_order": "none", "dimensions_of_bonding": 3, "is_polar": false, "nearest_neighbours_Å": {"V–N": 1.79, "La–N": 2.6}, "neighbours": {"La1": "8 N at 2.62 Å, 8 V at 3.45 Å and 6 La (2 at 3.55 and 4 at 3.90 Å) [distorted LaN₈ cube]", "La2": "9 N (1 at 2.60, 4 at 2.66 and 4 at 2.77 Å), 4 V at 3.13 Å and 9 La (1 at 3.55, 4 at 3.90 and 4 at 4.01 Å)", "V": "5 N (1 at 1.79 and 4 at 1.98 Å) and 8 La (4 at 3.13 and 4 at 3.45 Å)", "N1": "1 V at 1.79 Å and 5 La (1 at 2.60 and 4 at 2.77 Å)", "N2": "2 V at 1.98 Å (161° apart) and 4 La (2 at 2.62 and 2 at 2.66 Å)"}, "shortest_distances_of_other_pairs_Å": {"V–V": 3.9}, "lowest_mixture_of_other_formulas": [{"formula": "La2VN3", "space_group": "C2/c", "share_of_atoms": 0.545, "formation_energy_eV_per_atom": -1.508, "structure_is_by_analogy": true}, {"formula": "LaVN3", "space_group": "P1", "share_of_atoms": 0.455, "formation_energy_eV_per_atom": -1.255, "structure_is_from": "the Materials Project"}], "energy_above_that_mixture_meV_per_atom": -140}, "measured": ["Measured at an unlisted temperature: a = 3.905 Å and c = 20.215 Å (Gál et al., Solid State Sciences 5, 1033, 2003; COD 1533194). The relaxed volume is 1.3% smaller. In the measured cell, the relaxed fractional coordinates put every atom within 0.07 Å of its measured place.", "Measured: volume 14.01 Å³/atom (diffraction)."], "notes_on_the_results": {"notes": ["Through its 8 N, La1 shares faces with 2 La, edges with 4 La and 8 V, and corners with 8 La. Through its 9 N, La2 shares faces with 5 La and 4 V, edges with 4 La, and corners with 8 La and 1 V. Through its 5 N, V shares faces with 4 La, edges with 4 La, and corners with 1 La and 4 V (V–N–V 161°).", "The relaxed crystal is itself among the listed phases, one from the Materials Project, and the Materials Project or the COD lists a sample in its space group.", "No lower state came from starting with parallel spins."]}, "run_times": {"relaxation_and_ground_state": ["r²SCAN single point, 5 runs (11 atoms): from 10 s (243 k-points, light settings) to 20 s (675 k-points) on 4 vCPUs (AMD EPYC), summing to 74 s.", "r²SCAN relaxation (11 atoms, 256 k-points, 6 steps): 11 s on 16 vCPUs (AMD EPYC).", "r²SCAN single point with band energies (11 atoms, 288 k-points, bands at 157 k-points): 11 s on 16 vCPUs (AMD EPYC).", "Together these used 11 vCPU-minutes."]}}